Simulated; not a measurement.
{"formula": "Ba5MgAg2", "space_group": "I4/mcm", "property": "plasma frequency and Fermi velocity", "method": {"name": "r²SCAN", "program": "The DFT code and BoltzTraP2 26.3.1", "known_error": "In our tests on 28 metals, its plasma frequencies missed the measured ones by 13% in the median and were mostly too high, most of all in the magnets Fe and FeSn, at 1.7 and 2.6 times the measured."}, "notes": ["BoltzTraP2 interpolated the bands from 520 irreducible k-points. The sums over the Fermi surface are at 300 K, without spin–orbit coupling. The plasma frequency is Drude's, unscreened. All electrons are taken to have one mean free path λ, which isn't calculated. Correlations that make electrons heavier are left out.", "These are the figures of the magnetic order that is given, and can change much with that order.", "The remaining notes are on the crystal's structure and ground state.", "r²SCAN can give a metal moments that are too large, or that the real one lacks, and can choose the wrong order."], "values": {"plasma_frequency_eV": 1.45, "rms_fermi_velocity_1e5_m_per_s": 2.18, "resistivity_times_mean_free_path_1e-16_ohm_m2": 55.4, "lowest_plasma_frequency_eV": 1.4, "highest_plasma_frequency_eV": 1.48, "resistivity_times_mean_free_path_along_best_axis_1e-16_ohm_m2": 53.5, "resistivity_times_mean_free_path_along_worst_axis_1e-16_ohm_m2": 59.6, "spin_polarisation_of_current_percent": 34}, "structure": {"cell": {"a": 9.181, "c": 16.846}, "sites": [["Ba", "4c", 0, 0, 0], ["Ba", "16l", 0.1676, 0.6676, 0.1384], ["Mg", "4a", 0, 0, 0.25], ["Ag", "8h", 0.3838, 0.8838, 0]], "relaxed_in": "r²SCAN", "starting_structure": "a calculated one from the Alexandria database"}, "ground_state": {"method": "r²SCAN", "program": "dft", "energy_above_hull_meV_per_atom": 2, "magnetic_order": "ferrimagnetic", "kind_of_order_is_decided_in_this_method": false}, "notes_on_the_results": {"notes": ["The plasma frequency is 1.48 eV in the ab plane and 1.40 along c, with a root mean square of 1.45.", "The resistivity times λ is 53.5 × 10⁻¹⁶ Ω m² in the ab plane and 59.6 along c, with a harmonic mean of 55.4.", "The mean plasma frequency is 0.84 eV for the spin of the positive moments and 1.19 eV for the spin of the negative moments, which add in squares. In these sums the two spins have 0.22 and 0.53 states per eV and atom, with root-mean-square velocities of 2.31 and 2.12 × 10⁵ m/s. With one relaxation time, the current's spin polarisation is 34%, in favour of the spin of the negative moments."]}, "run_times": {"this_property": ["r²SCAN single point with band energies, 9 runs (16 atoms, 128 k-points, spin-polarised): from 39 s (bands at 18 k-points) to 3.0 min (bands at 320 k-points) on 16 vCPUs (AMD EPYC), summing to 18 min.", "BoltzTraP2, band interpolation and Boltzmann transport, 5 runs (16 atoms, 21 bands): from 3 s (18 irreducible k-points) to 8 s (520 irreducible k-points) on 4 vCPUs (AMD EPYC), summing to 22 s.", "Together these used 4.8 vCPU-hours."]}}